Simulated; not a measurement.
{"fragment": "NH2NH", "formula": "H3N2", "face": "W(110)", "about": "Part of a network of reactions for the thermal atomic layer deposition of W on itself. The slab was cut from the crystal at rev-vdW-DF2's lattice (a = 3.172 Å), and is 6.7 Å thick, with its lowest 50% of atoms held. In rev-vdW-DF2's tests of this slab with Cl, CO and an adatom, a finer k-mesh than the energies' moved an energy of adsorption by up to 0.04 eV (2.1%), a wider cell (where the site was the same) by 0.010 eV (0.5%), and more held layers by 0.02 eV (0.8%), where the percentages are of those energies' mean size.", "method": "Plane-wave PAW DFT. rev-vdW-DF2 made the structures and vibrations, from starts that learned potentials proposed, and r²SCAN+rVV10, optB88-vdW and RPBE are single points on those structures. optB88-vdW is close kin to rev-vdW-DF2, so their agreement shows little, and RPBE has no dispersion, so it binds large fragments too weakly. A star marks what is adsorbed. Each fragment is alone in its cell on a clean face, where a film that grows is crowded and rough. Energies are electronic, with no zero-point energy unless they say so. The slab is W64, with its lowest 32 atoms held, in a cell of 1.14 nm² by 22.5 Å, with a dipole correction. Its k-mesh is 3×3 for structures and 3×3 for energies, which are extrapolated from a Gaussian smearing of 0.2 eV. Each energy had a search for lower electronic states. rev-vdW-DF2's also tested for a magnet, and the other methods have spin only where it found one. Free molecules and solids were relaxed in rev-vdW-DF2 too, in cells and meshes of their own, and each method has one cutoff for them and the slab. Atoms count as bonded within 1.22 times the sum of their covalent radii plus 0.1 Å, and hollows of different stacking aren't told apart. Wavenumbers are with the slab held still, so by the reduced mass the stretch of a bond to one of its atoms is too low, by up to about half where that atom is much the lighter.", "search": "The learned potential PET-MAD relaxed 40 starts, which were made by docking it at random sites. It then tried 16 changes to the lowest. Another learned potential relaxed 96 more starts. DFT relaxed 2 of the proposed structures.", "known_errors": ["Against 9 binding energies of H, O and small molecules on Ru, Rh and Ir, derived from measurements, the mean absolute error was 0.33 eV (29% of the mean size) in rev-vdW-DF2, 0.49 (43%) in r²SCAN+rVV10, 0.33 (29%) in optB88-vdW and 0.29 (25%) in RPBE. In rev-vdW-DF2, all of them were too strong. RPBE's error is mostly that of NH₃ and two alkanes, which it binds too weakly or not at all. In rev-vdW-DF2, 7 differences between them of over 0.2 eV (0.61 on average) were 25% off, and 100% had the right sign. So rev-vdW-DF2 missed our pass mark (0.2 eV and 25%, with differences under 50% off and 85% right in sign). Trends between faces are barely tested. No measured case had a halogen, a precursor or a large ligand, or was on Mo or a compound.", "A random 75 early fragments were searched again, about three times as hard and from another seed. In rev-vdW-DF2 that found a state over 0.1 eV lower (3% of a mean formation energy) in 6 of them, by at most 0.8 eV. The larger ones among them had had about 50 to 65 starts on PET-MAD, where later ones have 112."], "formation_energy_eV": {"reaction": "2 NH3(g) → NH2NH* + 1.5 H2(g)", "rev-vdW-DF2": -0.55, "r²SCAN+rVV10": -0.58, "optB88-vdW": -0.54, "RPBE": 0.39, "range": "0.97 eV, 188% of their mean size (0.04 eV without RPBE)", "signs": "differ, but only by RPBE's"}, "in_rev-vdW-DF2": {"bonded": "N to 2 W; N to 1 W", "bonds_to_the_slab_Å": {"N1–W(s)": [2.15, 2.21], "N3–W(s)": [2.27]}, "own_bonds_Å": {"N1–H2": 1.03, "N1–N3": 1.47, "N3–H4": 1.03, "N3–H5": 1.03}, "bader_charge_e": -0.51, "bader_charges_e": {"N1": -0.87, "H2": 0.36, "N3": -0.75, "H4": 0.37, "H5": 0.37}, "work_function_eV": {"clean": 5.02, "with_it": 4.19}, "d_band_centre_of_the_bonded_atoms_when_clean_eV": 0.0, "largest_move_of_a_slab_atom_Å": 0.08, "wavenumbers_cm-1": "185 224 367 391 487 605 713 854 1066 1190 1298 1540 3244 3309 3338", "poses_and_their_eV_above_it_on_the_structures_mesh": [["N to 2 W; N to 1 W", 0.0], ["N to 2 W; N to 1 W", 0.48]], "structure_Å": "N1 0.00 0.00 1.71; H2 -0.03 0.63 2.52; N3 -0.16 -1.39 2.13; H4 0.66 -1.72 2.66; H5 -1.01 -1.48 2.72; W(s) 1.46 0.31 0.08; W(s) -1.31 0.40 0.05; W(s) -0.35 -2.29 0.06"}, "run_times": ["a search for a fragment's poses with the learned potential PET-MAD (69 atoms): 136 s on 16 vCPUs (Intel Xeon).", "relaxations with a learned potential, and not DFT (69 atoms): 4 s on one shared H100.", "rev-vdW-DF2 relaxation of a slab, 3 runs (64 to 69 atoms): 78 to 157 s each on 16 vCPUs (AMD EPYC, Intel Xeon).", "rev-vdW-DF2 single point on a slab, with a search for lower electronic states, 3 runs (64 to 69 atoms): 35 to 826 s each on 16 vCPUs (AMD EPYC, Intel Xeon).", "r²SCAN+rVV10 single point on a slab, with a search for lower electronic states, 2 runs (64 to 69 atoms): 196 to 254 s each on 16 vCPUs (Intel Xeon).", "optB88-vdW single point on a slab, with a search for lower electronic states, 2 runs (64 to 69 atoms): 50 to 75 s each on 16 vCPUs (AMD EPYC).", "RPBE single point on a slab, with a search for lower electronic states, 2 runs (64 to 69 atoms): 36 to 42 s each on 16 vCPUs (AMD EPYC).", "rev-vdW-DF2 force constants of an adsorbate by finite differences in the DFT code (69 atoms): 889 s on 16 vCPUs (AMD EPYC)."]}